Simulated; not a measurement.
{"formula": "CuCr3(PO4)4", "space_group": "Pm", "property": "electric field gradients and quadrupole couplings", "method": {"name": "r²SCAN+U (U = 3 eV on Cu and 1 eV on Cr)", "program": "dft", "known_error": "In our tests on 74 crystals, none a known magnet or with a U, 83 quadrupole couplings lay typically 10% from the measured ones, but small ones can be far off, and in four salts with nearly degenerate d orbitals Fe's Mössbauer splittings were mostly 1.6 to 3 times too large."}, "notes": ["The gradients are for atoms at rest. Vzz is the tensor's principal value of largest size. A coupling is the size of eQVzz/h, for the isotope's tabulated quadrupole moment Q (Stone, IAEA, INDC(NDS)-0833, 2021). A site's number counts its element's sites in the structure's order.", "The gradients are those of the magnetic state, whose order, uneven filling of the orbitals or slight distortion can give a site a gradient or an asymmetry that the structure's symmetry forbids. Where it makes a site's atoms differ, the largest is given. An NQR line leaves out the hyperfine field of that order, which would split it.", "The remaining notes are on the crystal's structure and ground state.", "In our tests on ten oxides and oxychlorides of divalent Cu, the gap in r²SCAN with a U missed measured ones by 0.4 eV on average, and was from 1.0 too narrow to 0.4 too wide.", "r²SCAN+U can choose the wrong magnetic order, or give one to a crystal that really has none."], "caution": "Some of these results are doubtful; see the notes after them.", "structure": {"cell": {"a": 4.711, "b": 5.684, "c": 9.719, "beta": 91.1}, "sites": [["Cu", "1a", -0.0378, 0, 0.0171], ["Cr", "1a", 0.3289, 0, 0.5282], ["Cr", "1b", 0.4399, 0.5, 0.0755], ["Cr", "1b", 0.8272, 0.5, 0.5677], ["P", "1a", 0.4656, 0, 0.2105], ["P", "1a", 0.7748, 0, 0.7093], ["P", "1b", 0.2601, 0.5, 0.3861], ["P", "1b", 1.0063, 0.5, 0.8908], ["O", "1a", 0.0901, 0, 0.6845], ["O", "1a", 0.1483, 0, 0.1893], ["O", "1a", 0.55, 0, 0.3611], ["O", "1a", 0.7171, 0, 0.8606], ["O", "1b", 0.0512, 0.5, 0.7376], ["O", "1b", 0.1896, 0.5, 0.2333], ["O", "1b", 0.5778, 0.5, 0.409], ["O", "1b", 0.6942, 0.5, 0.9232], ["O", "2c", 0.1107, 0.291, 0.4635], ["O", "2c", 0.1743, 0.2978, 0.9656], ["O", "2c", 0.6047, 0.2174, 0.1361], ["O", "2c", 0.6173, 0.2088, 0.6312]], "relaxed_in": "r²SCAN+U (U = 3 eV on Cu and 1 eV on Cr)", "starting_structure": "a calculated one from the Alexandria database"}, "values": {"sites": {"Cu": {"Vzz_1e21_V_per_m2": 20.2, "asymmetry": 0.25, "Vzz_axis": "towards a neighbouring O", "isotope": "63Cu", "quadrupole_coupling_size_MHz": 108, "highest_NQR_line_MHz": 54.3}, "Cr1": {"Vzz_1e21_V_per_m2": -5.84, "asymmetry": 0.1, "isotope": "53Cr", "quadrupole_coupling_size_MHz": 21.2, "highest_NQR_line_MHz": 10.6}, "Cr2": {"Vzz_1e21_V_per_m2": 9.53, "asymmetry": 0.96, "isotope": "53Cr", "quadrupole_coupling_size_MHz": 34.6, "highest_NQR_line_MHz": 19.8}, "Cr3": {"Vzz_1e21_V_per_m2": -5.74, "asymmetry": 0.11, "isotope": "53Cr", "quadrupole_coupling_size_MHz": 20.8, "highest_NQR_line_MHz": 10.4}, "P1": {"Vzz_1e21_V_per_m2": -3.07, "asymmetry": 0.41}, "P2": {"Vzz_1e21_V_per_m2": -3.31, "asymmetry": 0.89}, "P3": {"Vzz_1e21_V_per_m2": 2.6, "asymmetry": 0.87}, "P4": {"Vzz_1e21_V_per_m2": 2.62, "asymmetry": 0.63}, "O1": {"Vzz_1e21_V_per_m2": 9.85, "asymmetry": 0.22, "isotope": "17O", "quadrupole_coupling_size_MHz": 6.1, "highest_NQR_line_MHz": 1.81}, "O2": {"Vzz_1e21_V_per_m2": 8.8, "asymmetry": 0.75, "isotope": "17O", "quadrupole_coupling_size_MHz": 5.44, "highest_NQR_line_MHz": 1.5}, "O3": {"Vzz_1e21_V_per_m2": 9.45, "asymmetry": 0.28, "isotope": "17O", "quadrupole_coupling_size_MHz": 5.85, "highest_NQR_line_MHz": 1.73}, "O4": {"Vzz_1e21_V_per_m2": 9.88, "asymmetry": 0.28, "isotope": "17O", "quadrupole_coupling_size_MHz": 6.12, "highest_NQR_line_MHz": 1.81}, "O5": {"Vzz_1e21_V_per_m2": 10.0, "asymmetry": 0.08, "isotope": "17O", "quadrupole_coupling_size_MHz": 6.19, "highest_NQR_line_MHz": 1.85}, "O6": {"Vzz_1e21_V_per_m2": 10.2, "asymmetry": 0.3, "isotope": "17O", "quadrupole_coupling_size_MHz": 6.34, "highest_NQR_line_MHz": 1.87}, "O7": {"Vzz_1e21_V_per_m2": 9.83, "asymmetry": 0.22, "isotope": "17O", "quadrupole_coupling_size_MHz": 6.09, "highest_NQR_line_MHz": 1.81}, "O8": {"Vzz_1e21_V_per_m2": 10.5, "asymmetry": 0.17, "isotope": "17O", "quadrupole_coupling_size_MHz": 6.48, "highest_NQR_line_MHz": 1.93}, "O9": {"Vzz_1e21_V_per_m2": -9.45, "asymmetry": 0.69, "isotope": "17O", "quadrupole_coupling_size_MHz": 5.85, "highest_NQR_line_MHz": 1.63}, "O10": {"Vzz_1e21_V_per_m2": -9.85, "asymmetry": 0.37, "isotope": "17O", "quadrupole_coupling_size_MHz": 6.1, "highest_NQR_line_MHz": 1.78}, "O11": {"Vzz_1e21_V_per_m2": 8.69, "asymmetry": 0.63, "isotope": "17O", "quadrupole_coupling_size_MHz": 5.38, "highest_NQR_line_MHz": 1.51}, "O12": {"Vzz_1e21_V_per_m2": -9.58, "asymmetry": 0.66, "isotope": "17O", "quadrupole_coupling_size_MHz": 5.93, "highest_NQR_line_MHz": 1.66}}}, "ground_state": {"method": "r²SCAN+U", "program": "dft", "energy_above_hull_meV_per_atom": 49, "magnetic_order": "ferromagnetic", "kind_of_order_is_decided_in_this_method": false}, "notes_on_the_results": {"notes": ["By Löwdin's projections, Cu's d orbitals hold 9.20 electrons, and dxy + dx²−y² − (dxz + dyz)/2 − dz² is +0.72, with z along the axis of Vzz. These counts move charge from anions to cations, so they compare only between sites with like neighbours, and to about 0.03 electron. A positive imbalance makes Vzz more positive, but uneven p orbitals, which aren't counted, often outweigh it.", "Where the asymmetry is near 1, Vzz's sign and axis say little.", "The remaining notes are on the crystal's structure and ground state.", "The magnetic order is undecided, since the lowest states are too close to rank with confidence.", "The gap depends on the order: in r²SCAN+U and on the same k-points, another state, with opposed spins and no net moment, has a gap that is 0.08 eV wider.", "The electrons with a U may settle in several states, and this is the lowest that a search found in this cell."]}, "run_times": {"this_property": ["r²SCAN+U single point with electric field gradients (24 atoms, 160 k-points, spin-polarised): 69 s on 16 vCPUs (AMD EPYC).", "r²SCAN+U single point (24 atoms, 160 k-points, spin-polarised): 68 s on 16 vCPUs (AMD EPYC).", "Together these used 37 vCPU-minutes."]}}